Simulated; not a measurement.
{"formula": "TlY(SO4)2", "space_group": "P-3m1", "property": "effective masses", "method": {"name": "r²SCAN without spin–orbit coupling or phonons, as the bare bands' conductivity masses, averaged over each edge's carriers at 300 K", "program": "The DFT code and BoltzTraP2 26.3.1"}, "notes": ["A carrier's mass is the harmonic mean over directions.", "The distance to the next band is the least at one k-point, among the states within 0.1 eV of the edge.", "Spin–orbit coupling on its heavy atoms can change the masses markedly.", "The remaining notes are on the crystal's structure and ground state.", "The gap in r²SCAN is typically 20 to 30% too narrow, by our tests.", "With spin–orbit coupling a gap in r²SCAN is usually too narrow, so it needn't be nearer the real one than the gap without."], "caution": "Some of these results are doubtful; see the notes after them.", "structure": {"cell": {"a": 5.437, "c": 8.027}, "sites": [["Tl", "1a", 0, 0, 0], ["Y", "1b", 0, 0, 0.5], ["S", "2d", "1/3", "2/3", 0.2627], ["O", "2d", "1/3", "2/3", 0.0826], ["O", "6i", 0.186, 0.814, 0.3293]], "relaxed_in": "r²SCAN", "starting_structure": "a calculated one, made by putting other elements into a structure from the Materials Project or the Crystallography Open Database and relaxing it with the learned potential PET-OMat"}, "values": {"electron_mass_mₑ": 0.65, "electron_masses_by_direction_mₑ": {"in the ab plane": 0.6, "along c": 0.76}, "electron_density_of_states_mass_mₑ": 0.64, "effective_density_of_conduction_states_at_300_K_per_cm3": 1.3e+19, "conduction_bottom_at": "A", "distance_to_the_next_conduction_band_eV": 0.59, "hole_mass_mₑ": 5.9, "hole_masses_by_direction_mₑ": {"in the ab plane": 5.1, "along c": 8.7}, "hole_density_of_states_mass_mₑ": 18, "effective_density_of_valence_states_at_300_K_per_cm3": 1.9e+21, "valence_top_at": "M", "distance_to_the_next_valence_band_eV": 0.0}, "ground_state": {"method": "r²SCAN", "program": "dft", "energy_above_hull_meV_per_atom": 23, "magnetic_order": "none"}, "notes_on_the_results": {"notes": ["The remaining notes are on the crystal's structure and ground state.", "The crystal lies 23 meV per atom above another structure of this formula, one built by analogy with a form of TlBiS₂O₈, in space group C2/c."], "on_the_method": {"known_error": "We have no test on bands as narrow as its holes', whose masses depend strongly on the functional, and whose real carriers often hop as small polarons."}}, "run_times": {"this_property": ["r²SCAN single point with band energies, 2 runs (12 atoms, 75 k-points): 4 s (bands at 1 k-point) and 13 s (bands at 38 k-points) on 4 vCPUs.", "r²SCAN single point with band energies, 4 runs (12 atoms, 75 k-points): from 6 s (bands at 215 k-points) to 10 s (bands at 320 k-points) on 16 vCPUs (AMD EPYC), summing to 33 s.", "BoltzTraP2, band interpolation and Boltzmann transport (12 atoms, 7 bands, 445 irreducible k-points): 8 s on 4 vCPUs (AMD EPYC).", "Together these used 10 vCPU-minutes."]}}